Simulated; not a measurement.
{"formula": "MnB", "space_group": "Pnma", "property": "relaxed structure and ground state", "method": {"name": "PBE", "program": "dft", "in_general": "The crystal is relaxed with density functional theory in a plane-wave PAW code, using PBE, a GGA functional, with spin. DFT starts from a learned potential's guess (PET-MAD or PET-OMat) where that lies near the starting structure, and from the starting structure too where the guess goes far. A few collinear magnetic orders are tried wherever a moment survives, and the relaxation keeps the starting symmetry unless such an order lowers it. All this is at 0 K, for perfectly ordered crystals, without zero-point energy, spin–orbit coupling, a Hubbard U or long-range dispersion forces."}, "structure": {"cell": {"a": 5.439, "b": 2.981, "c": 4.11}, "sites": [["Mn", "4c", 0.1756, 0.25, 0.1231], ["B", "4c", 0.0337, 0.25, 0.6151]], "relaxed_in": "PBE", "starting_structure": "a measured one from the Crystallography Open Database", "before_relaxation": {"space_group": "Pnma", "cell": {"a": 5.563, "b": 2.977, "c": 4.147}, "sites": [["Mn", "4c", 0.1759, 0.25, 0.1208], ["B", "4c", 0.0341, 0.25, 0.6128]]}}, "values": {"volume_Å3_per_atom": 8.33, "density_g_per_cm3": 6.56, "formation_energy_eV_per_atom": -0.489, "band_gap_eV": 0.0, "magnetic_order": "ferromagnetic", "net_spin_moment_μB_per_formula_unit": 1.84, "largest_atomic_spin_moment_μB": 1.81}, "measured": ["Measured at 300 K: a = 5.563 Å, b = 2.977 Å and c = 4.147 Å (Bocarsly et al., Chemistry of Materials, 2019; COD 4003013). The relaxed volume is 3.0% smaller. In the measured cell, the relaxed fractional coordinates put every atom within 0.01 Å of its measured place."], "notes_on_the_results": {"notes": ["Relaxed MnB: space group Pnma, 8 atoms in the primitive cell, 8.33 Å³ per atom, 6.56 g/cm³", "Neighbours: Mn has 7 B at 2.16 to 2.23 Å and 10 Mn at 2.63 to 2.98 Å. B has 2 B at 1.80 Å (112° apart) and 7 Mn at 2.16 to 2.23 Å.", "Formation energy: −0.489 eV per atom, from α-Mn (space group I-43m, taken as ferrimagnetic, unlike the real metal) and α-rhombohedral B (space group R-3m).", "Magnetism: ferromagnetic, with a net moment of 1.84 μB per formula unit (μ₀M = 1.288 T). The moments within atomic spheres, whose radii are about 0.4 of each atom's shortest bond and so grow with it, are Mn 1.81, B −0.06 μB.", "This is the lowest state found from 19 collinear starts. On the structure relaxed from parallel spins, rougher runs with fewer k-points give the states these energies in meV per Mn, by the share of Mn–Mn pairs that are opposed: parallel, 0; none at 2.63 Å, half at 2.66 Å and half at 2.91 Å, +69; 1/4 at 2.63 Å, half at 2.66 Å and 1/4 at 2.91 Å, +81; half at 2.63 Å, half at 2.66 Å and none at 2.91 Å, +101; all at 2.63 Å, none at 2.66 Å and all at 2.91 Å (1.3 μB on Mn), +154. With each relaxed and with the full k-points, the best other state lies 62 meV per Mn higher. The list leaves out further states, from +132 up.", "Band gap (PBE): none, so it is a metal. The density of states at the Fermi level, averaged over about 0.1 eV, is 0.50 per eV per atom. Its spin polarisation is 32%, in favour of the majority spin."]}, "run_times": {"this_calculation": ["PBE single point, 16 runs: from 5 s (8 atoms, 120 k-points, spin-polarised) to 16 s (8 atoms, 1,296 k-points, spin-polarised) on 4 vCPUs (AMD EPYC), summing to 2.4 min.", "PBE single point, 11 runs (spin-polarised): from 3 s (16 atoms, 240 k-points, light settings) to 9 s (32 atoms, 144 k-points, light settings) on 16 vCPUs, summing to 65 s.", "PBE relaxation, 3 runs (spin-polarised): from 5 s (8 atoms, 540 k-points, 7 steps) to 8 s (16 atoms, 324 k-points, 6 steps) on 16 vCPUs (AMD EPYC), summing to 21 s.", "PBE single point with band energies (8 atoms, 1,296 k-points, bands at 510 k-points, spin-polarised): 20 s on 16 vCPUs (AMD EPYC).", "Together these used 38 vCPU-minutes."]}}